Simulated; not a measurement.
{"material": "amorphous Hf₀.₅Sr₀.₅O₁.₀₉N₀.₂₇ on 4H-SiC", "family": "amorphous insulators on GaN and silicon carbide", "design": {"channel": "4H-SiC", "host": "Sr", "guest": "Hf", "share": 0.5, "nitrogen": 0.2}, "what": "one cell of amorphous Hf₀.₅Sr₀.₅O₁.₀₉N₀.₂₇", "formula": "Hf22Sr22N12O48", "method": "Quenched from the melt with the learned potential PET-MAD, which also gave the vibrations, and relaxed with its cell in r²SCAN (our DFT code). The gap with vibrations is from one snapshot, so its difference from the gap at rest is noisy. A gap is at Γ. It passes over one filled level for every 20 anions, and up to as many empty ones that are spread over fewer than ten atoms. The optical permittivity is from r²SCAN in VASP.", "check_against_measurements": {"summary": "Barriers for holes were compared with 18 photoemission values from three groups, mostly of simple oxides on GaN. A change of insulator within one group's values was 0.63 eV off, against 1.03 eV for predicting no change, but among the metal oxides alone it was hardly better than predicting no change. Barriers for electrons failed the same check (1.6 eV off, no better than no change), and oxynitrides, the interface's own dipole and the other properties are unchecked.", "properties": {"barrier for holes": {"bar": "missed, with an error in a change of 0.63 eV, where 0.5 was allowed and predicting no change gives 1.03", "least_change_taken_as_resolved": "0.65 eV"}}, "failed": {"barrier for electrons": "an error in a change of 1.63 eV, against a bar of 0.50 and 1.60 for predicting no change"}}, "known_limit": "Against 12 measured cases on GaN and SiC, ten of this method's conduction edges were within about 0.8 eV, as often high as low. MgO's was about 3 eV too low, and that of an oxide of Al and Ti 1.5 eV too high. So a change in the barrier for electrons between insulators was no better than predicting none.", "caveats": ["By our own rule, a cell is partly crystallised if its cations' strongest Bragg peak is over half a perfect crystal's. Glassy ones have 0.15 to 0.4 of it, and some lie between.", "The hybrid's gaps of these glasses can miss those of real films by about 2 eV either way. Silica's is 9.9 eV against a measured 8.9 (Afanas'ev and Stesmans, 2000), and MgO's barriers on GaN are 2.3 eV for holes and 0.1 for electrons, against a measured 1.2 and 2.8 (Supardan and colleagues, 2019)."], "quench_ps": 13.8, "partly_crystallised": false, "density_g_cm3": 6.588, "optical_permittivity_zz": 3.882, "gap_ev": {"r2scan": 2.972, "hse06": 3.778, "dielectric_dependent_pbe0": 4.567, "dielectric_dependent_pbe0_with_vibrations": 4.522}, "cations": {"Hf": {"anions_around": 5.364, "median_bond_angstrom": 2.081}, "Sr": {"anions_around": 5.955, "median_bond_angstrom": 2.575}}, "largest_force_left_ev_angstrom": 0.034, "structure_from_learned_potential": {"lattice_angstrom": [[11.96, 0.0, 0.0], [0.0, 11.96, 0.0], [0.0, 0.0, 11.96]], "sites_fractional": [["O", 0.5871, 0.4184, 0.3709], ["Hf", 0.0284, 0.0354, 0.9104], ["Hf", 0.6424, 0.417, 0.7484], ["Hf", 0.8318, 0.9052, 0.1181], ["O", 0.8018, 0.5678, 0.3709], ["O", 0.7953, 0.3024, 0.7691], ["Sr", 0.6254, 0.2041, 0.4836], ["Hf", 0.6115, 0.962, 0.6357], ["Hf", 0.5532, 0.9403, 0.9302], ["Sr", 0.3114, 0.0652, 0.9895], ["O", 0.3677, 0.8716, 0.3704], ["N", 0.5785, 0.3936, 0.9081], ["Hf", 0.7036, 0.4121, 0.0429], ["Sr", 0.1601, 0.3052, 0.7616], ["O", 0.4434, 0.9348, 0.0557], ["O", 0.6116, 0.5724, 0.0592], ["O", 0.679, 0.7513, 0.4084], ["O", 0.3499, 0.6279, 0.8906], ["Hf", 0.4173, 0.0264, 0.4091], ["O", 0.2263, 0.314, 0.4633], ["Sr", 0.7516, 0.6936, 0.004], ["Hf", 0.6243, 0.7085, 0.766], ["O", 0.5583, 0.0002, 0.3196], ["O", 0.5717, 0.3368, 0.1315], ["N", 0.471, 0.0262, 0.5682], ["Sr", 0.2648, 0.5913, 0.2427], ["O", 0.7077, 0.7952, 0.1849], ["Sr", 0.7166, 0.1551, 0.9001], ["O", 0.625, 0.0225, 0.7885], ["Hf", 0.4943, 0.5528, 0.945], ["N", 0.3937, 0.4736, 0.0633], ["O", 0.1209, 0.6138, 0.1055], ["Sr", 0.9106, 0.0868, 0.6388], ["N", 0.5145, 0.6307, 0.2735], ["Sr", 0.5855, 0.1425, 0.1804], ["N", 0.021, 0.2513, 0.5598], ["O", 0.5521, 0.318, 0.6528], ["Hf", 0.1663, 0.2618, 0.0914], ["O", 0.3581, 0.5925, 0.5473], ["Sr", 0.422, 0.4073, 0.5049], ["N", 0.8117, 0.281, 0.0283], ["Sr", 0.194, 0.5141, 0.9419], ["Sr", 0.8001, 0.6559, 0.5443], ["O", 0.1655, 0.9649, 0.8572], ["Sr", 0.1375, 0.5882, 0.5629], ["O", 0.9648, 0.9127, 0.0117], ["Hf", 0.9203, 0.3387, 0.9125], ["O", 0.735, 0.0336, 0.5502], ["O", 0.7859, 0.7034, 0.8082], ["Hf", 0.8985, 0.3705, 0.6234], ["O", 0.2889, 0.2787, 0.9214], ["N", 0.5614, 0.7717, 0.9083], ["Sr", 0.3127, 0.8146, 0.927], ["N", 0.3328, 0.2256, 0.1407], ["O", 0.181, 0.8473, 0.0949], ["O", 0.9993, 0.1956, 0.8537], ["O", 0.7011, 0.9842, 0.0296], ["O", 0.2485, 0.0946, 0.387], ["O", 0.9325, 0.9759, 0.7932], ["Hf", 0.0536, 0.7539, 0.0445], ["O", 0.0304, 0.6819, 0.8907], ["O", 0.7842, 0.5102, 0.6894], ["O", 0.2411, 0.492, 0.7286], ["O", 0.9724, 0.6694, 0.658], ["O", 0.1207, 0.5214, 0.3602], ["Hf", 0.4308, 0.3078, 0.0172], ["Sr", 0.295, 0.9517, 0.672], ["Hf", 0.6841, 0.6536, 0.2781], ["Sr", 0.0573, 0.8339, 0.7282], ["N", 0.1258, 0.2728, 0.2536], ["O", 0.2623, 0.7519, 0.7089], ["Hf", 0.5028, 0.467, 0.2258], ["Sr", 0.9023, 0.203, 0.2039], ["O", 0.51, 0.1583, 0.9655], ["Hf", 0.0663, 0.3698, 0.4061], ["O", 0.7282, 0.2343, 0.3036], ["Hf", 0.1633, 0.151, 0.5322], ["O", 0.7445, 0.4837, 0.1933], ["O", 0.7731, 0.345, 0.5169], ["O", 0.4112, 0.9721, 0.8346], ["Hf", 0.2991, 0.2566, 0.309], ["Sr", 0.1164, 0.9896, 0.2316], ["O", 0.0608, 0.3694, 0.0076], ["Hf", 0.9118, 0.5921, 0.7927], ["N", 0.5318, 0.5624, 0.7529], ["Sr", 0.4502, 0.1694, 0.7563], ["O", 0.1093, 0.1105, 0.0596], ["O", 0.4472, 0.1978, 0.3732], ["O", 0.3624, 0.4192, 0.304], ["O", 0.8332, 0.499, 0.9398], ["Sr", 0.7414, 0.9374, 0.3731], ["O", 0.2643, 0.1654, 0.66], ["O", 0.9884, 0.4358, 0.7725], ["O", 0.9242, 0.3692, 0.3158], ["Hf", 0.3534, 0.6098, 0.7156], ["Sr", 0.4953, 0.837, 0.2107], ["Hf", 0.7567, 0.3941, 0.3531], ["N", 0.8925, 0.9937, 0.2374], ["N", 0.608, 0.7961, 0.6283], ["O", 0.9146, 0.7375, 0.1336], ["Sr", 0.959, 0.5444, 0.2169], ["O", 0.099, 0.0048, 0.5816], ["O", 0.9806, 0.473, 0.5263], ["Sr", 0.4814, 0.7327, 0.4705]]}, "structure_after_r2scan": {"lattice_angstrom": [[11.588, 0.166, -0.087], [0.166, 12.203, -0.044], [-0.087, -0.044, 12.107]], "sites_fractional": [["O", 0.5793, 0.4183, 0.3714], ["Hf", 0.0256, 0.0357, 0.9212], ["Hf", 0.6414, 0.416, 0.7467], ["Hf", 0.8361, 0.8998, 0.1242], ["O", 0.7988, 0.5651, 0.3699], ["O", 0.8005, 0.3023, 0.7665], ["Sr", 0.6265, 0.2043, 0.4868], ["Hf", 0.6137, 0.9592, 0.6376], ["Hf", 0.5571, 0.953, 0.9285], ["Sr", 0.3103, 0.075, 0.9799], ["O", 0.3482, 0.8796, 0.357], ["N", 0.582, 0.3875, 0.9051], ["Hf", 0.7066, 0.41, 0.0423], ["Sr", 0.1705, 0.3097, 0.7557], ["O", 0.4441, 0.9457, 0.0515], ["O", 0.6112, 0.5708, 0.0458], ["O", 0.6735, 0.75, 0.4085], ["O", 0.3454, 0.6309, 0.8887], ["Hf", 0.414, 0.0242, 0.4024], ["O", 0.2306, 0.3159, 0.4603], ["Sr", 0.7457, 0.6973, 0.0067], ["Hf", 0.625, 0.7097, 0.7679], ["O", 0.5549, 0.9884, 0.3128], ["O", 0.576, 0.3324, 0.1287], ["N", 0.4681, 0.0136, 0.5606], ["Sr", 0.2639, 0.5945, 0.2433], ["O", 0.7038, 0.7941, 0.1868], ["Sr", 0.73, 0.1503, 0.9027], ["O", 0.6276, 0.0299, 0.7848], ["Hf", 0.4892, 0.5416, 0.9396], ["N", 0.3912, 0.4667, 0.0565], ["O", 0.1171, 0.6019, 0.1066], ["Sr", 0.9107, 0.095, 0.649], ["N", 0.5066, 0.6296, 0.2677], ["Sr", 0.583, 0.1394, 0.1852], ["N", 0.0198, 0.2574, 0.5598], ["O", 0.5481, 0.323, 0.6495], ["Hf", 0.1563, 0.2575, 0.1005], ["O", 0.356, 0.6061, 0.5473], ["Sr", 0.4179, 0.4213, 0.5029], ["N", 0.8236, 0.2821, 0.0312], ["Sr", 0.1926, 0.515, 0.9406], ["Sr", 0.7969, 0.6475, 0.5441], ["O", 0.1619, 0.9631, 0.8631], ["Sr", 0.1327, 0.599, 0.5583], ["O", 0.9738, 0.9054, 0.0189], ["Hf", 0.9269, 0.3372, 0.9104], ["O", 0.7367, 0.0296, 0.5526], ["O", 0.7897, 0.7042, 0.8177], ["Hf", 0.9006, 0.3735, 0.625], ["O", 0.3185, 0.2689, 0.8924], ["N", 0.5623, 0.7874, 0.9004], ["Sr", 0.3221, 0.8185, 0.9234], ["N", 0.3288, 0.2298, 0.134], ["O", 0.1976, 0.8218, 0.104], ["O", 0.0084, 0.1929, 0.8579], ["O", 0.7111, 0.9832, 0.0295], ["O", 0.2451, 0.0996, 0.3812], ["O", 0.9176, 0.9861, 0.8076], ["Hf", 0.0589, 0.7451, 0.049], ["O", 0.0345, 0.6776, 0.8952], ["O", 0.7824, 0.5132, 0.695], ["O", 0.2421, 0.4977, 0.72], ["O", 0.9692, 0.6684, 0.6654], ["O", 0.1162, 0.525, 0.3613], ["Hf", 0.4367, 0.3033, 0.011], ["Sr", 0.2864, 0.9559, 0.6744], ["Hf", 0.6796, 0.6556, 0.2787], ["Sr", 0.041, 0.8294, 0.7486], ["N", 0.1223, 0.2795, 0.2572], ["O", 0.2553, 0.7582, 0.7111], ["Hf", 0.5067, 0.4654, 0.2206], ["Sr", 0.9022, 0.1946, 0.2165], ["O", 0.5243, 0.1526, 0.9707], ["Hf", 0.0666, 0.3769, 0.4095], ["O", 0.7278, 0.2348, 0.3135], ["Hf", 0.1623, 0.154, 0.5266], ["O", 0.7245, 0.4817, 0.1978], ["O", 0.7671, 0.3531, 0.5212], ["O", 0.4101, 0.9832, 0.8314], ["Hf", 0.303, 0.2609, 0.3066], ["Sr", 0.133, 0.9719, 0.236], ["O", 0.0737, 0.3675, 0.9998], ["Hf", 0.913, 0.588, 0.7969], ["N", 0.5313, 0.5634, 0.7548], ["Sr", 0.4529, 0.1738, 0.7547], ["O", 0.1047, 0.1049, 0.0703], ["O", 0.4529, 0.1887, 0.3632], ["O", 0.3615, 0.418, 0.2967], ["O", 0.8376, 0.4964, 0.9434], ["Sr", 0.7425, 0.9304, 0.3772], ["O", 0.2655, 0.1657, 0.6533], ["O", 0.9935, 0.4336, 0.7744], ["O", 0.9218, 0.3699, 0.3165], ["Hf", 0.3504, 0.616, 0.7158], ["Sr", 0.4796, 0.8363, 0.2017], ["Hf", 0.7533, 0.3945, 0.3583], ["N", 0.8964, 0.9863, 0.2438], ["N", 0.6131, 0.7949, 0.6306], ["O", 0.9163, 0.7337, 0.1362], ["Sr", 0.9552, 0.535, 0.2103], ["O", 0.0953, 0.0154, 0.5787], ["O", 0.9784, 0.4771, 0.5296], ["Sr", 0.4732, 0.7457, 0.4698]]}, "run_times": ["r²SCAN and HSE06 on the channel's crystal in our DFT code (8 atoms): 8 s on 16 vCPUs (Intel Xeon).", "melt, quench and vibrations of the glass with PET-MAD, 6 runs (104 atoms): 900 to 2,982 s each on 4 vCPUs (AMD EPYC, Intel Xeon).", "r²SCAN relaxation of the glass in our DFT code, 6 runs (104 atoms): 321 to 3,082 s each on 16 vCPUs (AMD EPYC, Intel Xeon).", "levels of the glass in our DFT code, once with HSE06 and twice with dielectric-dependent PBE0, 6 runs (104 atoms): 497 to 1,099 s each on 16 vCPUs (AMD EPYC, Intel Xeon).", "melt and quench of the insulator on the channel with PET-MAD, 10 runs (278 atoms): 1,179 to 1,968 s each on 16 vCPUs (AMD EPYC).", "r²SCAN relaxation of the stack in our DFT code, 10 runs (374 atoms): 199 to 702 s each on 16 vCPUs (AMD EPYC, Intel Xeon)."]}